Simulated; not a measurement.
{"formula": "C5H7ClN2O3S", "space_group": "P2_1/c", "property": "electric field gradients and quadrupole couplings", "method": {"name": "r²SCAN+rVV10", "program": "dft", "known_error": "In our tests on 74 crystals, 83 quadrupole couplings of various elements lay typically 10% from the measured ones, and within 25% four times in five, though small ones can be far off."}, "notes": ["The gradients are for atoms at rest. Vzz is the tensor's principal value of largest size. A coupling is the size of eQVzz/h, for the isotope's tabulated quadrupole moment Q (Stone, IAEA, INDC(NDS)-0833, 2021). A site's number counts its element's sites in the structure's order.", "Our tests had no ²H, and no ¹⁴N in a molecule. Where water or a CH₃, NH₃ or NH₄ group turns, a measured coupling is an average, and can be far smaller.", "The remaining notes are on the crystal's structure and ground state.", "In a crystal of molecules, the gap in r²SCAN+rVV10 was typically 35 to 45% narrower than by G₀W₀ in our tests."], "structure": {"cell": {"a": 8.317, "b": 7.552, "c": 13.104, "beta": 97.87}, "sites": [["C", "4e", 0.01, 0.2417, 0.0218], ["C", "4e", 0.0626, 0.0936, 0.1835], ["C", "4e", 0.1005, 0.5492, 0.3267], ["C", "4e", 0.121, 0.1923, 0.1064], ["C", "4e", 0.2001, 0.604, 0.4145], ["H", "4e", 0.0525, 0.1819, 0.4606], ["H", "4e", 0.1503, 0.0267, 0.7683], ["H", "4e", 0.3283, 0.5706, 0.4248], ["H", "4e", 0.3235, 0.7473, 0.087], ["H", "4e", 0.4188, 0.5848, 0.1606], ["H", "4e", 0.4799, 0.7048, 0.682], ["H", "4e", 0.4842, 0.191, 0.4252], ["O", "4e", 0.3373, 0.1522, 0.5148], ["O", "4e", 0.3665, 0.1353, 0.7012], ["O", "4e", 0.4194, 0.0854, 0.1187], ["N", "4e", 0.1468, 0.6985, 0.4894], ["N", "4e", 0.4342, 0.7057, 0.1268], ["S", "4e", 0.3294, 0.2497, 0.6101], ["Cl", "4e", 0.1871, 0.0248, 0.2924]], "relaxed_in": "r²SCAN+rVV10", "starting_structure": "a measured one from the Crystallography Open Database"}, "values": {"sites": {"C1": {"Vzz_1e21_V_per_m2": 3.14, "asymmetry": 0.63}, "C2": {"Vzz_1e21_V_per_m2": -3.64, "asymmetry": 0.22}, "C3": {"Vzz_1e21_V_per_m2": 2.69, "asymmetry": 0.35}, "C4": {"Vzz_1e21_V_per_m2": -1.51, "asymmetry": 0.77}, "C5": {"Vzz_1e21_V_per_m2": 3.51, "asymmetry": 0.66}, "H1": {"Vzz_1e21_V_per_m2": 2.76, "asymmetry": 0.06, "isotope": "2H", "quadrupole_coupling_size_MHz": 0.19, "highest_NQR_line_MHz": 0.146}, "H2": {"Vzz_1e21_V_per_m2": 2.78, "asymmetry": 0.06, "isotope": "2H", "quadrupole_coupling_size_MHz": 0.192, "highest_NQR_line_MHz": 0.147}, "H3": {"Vzz_1e21_V_per_m2": 2.67, "asymmetry": 0.08, "isotope": "2H", "quadrupole_coupling_size_MHz": 0.184, "highest_NQR_line_MHz": 0.142}, "H4": {"Vzz_1e21_V_per_m2": 2.4, "asymmetry": 0.04, "isotope": "2H", "quadrupole_coupling_size_MHz": 0.166, "highest_NQR_line_MHz": 0.126}, "H5": {"Vzz_1e21_V_per_m2": 2.78, "asymmetry": 0.01, "isotope": "2H", "quadrupole_coupling_size_MHz": 0.192, "highest_NQR_line_MHz": 0.145}, "H6": {"Vzz_1e21_V_per_m2": 3.03, "asymmetry": 0.03, "isotope": "2H", "quadrupole_coupling_size_MHz": 0.209, "highest_NQR_line_MHz": 0.159}, "H7": {"Vzz_1e21_V_per_m2": 2.78, "asymmetry": 0.01, "isotope": "2H", "quadrupole_coupling_size_MHz": 0.192, "highest_NQR_line_MHz": 0.145}, "O1": {"Vzz_1e21_V_per_m2": 12.1, "asymmetry": 0.17, "isotope": "17O", "quadrupole_coupling_size_MHz": 7.47, "highest_NQR_line_MHz": 2.23}, "O2": {"Vzz_1e21_V_per_m2": 12.2, "asymmetry": 0.17, "isotope": "17O", "quadrupole_coupling_size_MHz": 7.55, "highest_NQR_line_MHz": 2.25}, "O3": {"Vzz_1e21_V_per_m2": 11.8, "asymmetry": 0.19, "isotope": "17O", "quadrupole_coupling_size_MHz": 7.29, "highest_NQR_line_MHz": 2.17}, "N1": {"Vzz_1e21_V_per_m2": -8.86, "asymmetry": 0.25, "isotope": "14N", "quadrupole_coupling_size_MHz": 4.38, "highest_NQR_line_MHz": 3.55}, "N2": {"Vzz_1e21_V_per_m2": -0.43, "asymmetry": 0.53, "isotope": "14N", "quadrupole_coupling_size_MHz": 0.21, "highest_NQR_line_MHz": 0.185}, "S": {"Vzz_1e21_V_per_m2": -1.26, "asymmetry": 0.76, "isotope": "33S", "quadrupole_coupling_size_MHz": 2.11, "highest_NQR_line_MHz": 1.15}, "Cl": {"Vzz_1e21_V_per_m2": 35.7, "asymmetry": 0.2, "Vzz_axis": "towards a neighbouring C", "isotope": "35Cl", "quadrupole_coupling_size_MHz": 70.6, "highest_NQR_line_MHz": 35.5}}}, "ground_state": {"method": "r²SCAN+rVV10", "program": "dft", "energy_above_hull_meV_per_atom": 218, "magnetic_order": "none"}, "notes_on_the_results": {"notes": ["By Löwdin's projections, Cl's p orbital along the axis of Vzz holds 1.26 electrons, and the two across it 1.92 each on average. These counts move charge from anions to cations, so they compare only between sites with like neighbours, and to about 0.03 electron. In our tests such counts followed large changes of a gradient, but not always those of about 10%."]}, "run_times": {"this_property": ["r²SCAN+rVV10 single point with electric field gradients (76 atoms, 48 k-points): 17 s on 16 vCPUs (AMD EPYC).", "r²SCAN+rVV10 single point (76 atoms, 48 k-points): 37 s on 16 vCPUs (AMD EPYC).", "Together these used 14 vCPU-minutes."]}}